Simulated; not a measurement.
{"formula": "CaBiCuS3", "space_group": "P2_1/m", "property": "refractive index and optical absorption", "method": {"name": "r²SCAN by independent particles, moved to HSE06's gap, without excitons, local fields, phonons or spin–orbit coupling", "program": "dft", "known_error": "In our tests on 54 crystals with direct gaps over 1.2 eV, it missed the refractive index measured below the gap by 3% on average, while Abbe numbers were about a quarter too high, and absorption near the edge was often only half the measured."}, "notes": ["If p, d or f levels of Bi form a band edge, spin–orbit coupling mixes them, which can brighten a weak or forbidden transition, though not one that parity forbids, and can shrink the spread between polarisations.", "The onsets share the error of HSE06's gap. In our tests on 56 compounds of Tl, Pb or Bi, HSE06 without spin–orbit coupling missed the measured gap by 0.5 eV on average, and was usually too wide.", "Coordinates of k are in the reciprocal axes of the conventional cell.", "The remaining notes are on the crystal's structure and ground state.", "r²SCAN puts Cu's and Ag's filled d levels too high, so such a compound's gap is typically 0.6 to 1.1 eV too narrow, and can close.", "With spin–orbit coupling a gap in r²SCAN is usually too narrow, so it needn't be nearer the real one than the gap without."], "caution": "Some of these results are doubtful; see the notes after them.", "values": {"refractive_index_at_long_wavelengths": 2.8, "electronic_permittivity": 7.85, "refractive_index_at_589_nm": 3.08, "refractive_index_at_589_nm_by_polarisation": {"at 18° from a": 3.01, "along b": 3.05, "at 29° from c": 3.18}, "birefringence_at_long_wavelengths": 0.1, "birefringence_at_589_nm": 0.17, "abbe_number": null, "onset_of_direct_absorption_at_1_per_μm_eV": 2.39, "onset_above_band_gap_eV": 0.42, "onset_of_direct_absorption_at_10_per_μm_eV": 3.09, "direct_absorption_at_589_nm_per_μm": 0.19, "efficiency_of_an_ideal_solar_cell_0.5_μm_thick_by_direct_absorption_percent": 12.2}, "structure": {"cell": {"a": 8.256, "b": 3.881, "c": 8.512, "beta": 101.06}, "sites": [["Ca", "2e", 0.1717, 0.25, 0.2329], ["Bi", "2e", 0.6644, 0.25, 0.1734], ["Cu", "2e", 0.0818, 0.25, 0.5799], ["S", "2e", 0.099, 0.25, 0.8647], ["S", "2e", 0.5873, 0.25, 0.8367], ["S", "2e", 0.789, 0.25, 0.5041]], "relaxed_in": "r²SCAN", "starting_structure": "a calculated one from the Alexandria database"}, "ground_state": {"method": "r²SCAN", "program": "dft", "energy_above_hull_meV_per_atom": 57, "magnetic_order": "none"}, "notes_on_the_results": {"notes": ["Every transition is moved up by 0.64 eV, which makes the least direct gap 1.98 eV, as in HSE06. That is also its band gap, to within 0.02 eV.", "The transition across r²SCAN's least direct gap, at the zone-boundary point k = (0.5, 0, −0.5), is forbidden or nearly so: its Kane energy 2|p|²/m is under 0.01 eV. The first transition at that point whose mean Kane energy is 1 eV or more lies 1.40 eV higher.", "Direct absorption that is under 1 per μm, but can still matter in a thick piece, begins at the least direct gap of 1.98 eV.", "Some polarisation reaches 1 per μm at 2.37 eV, and at 2.72 eV all of them do, a spread of 0.35 eV. The first polarisation lies along c and the last at 3° from a, 82° apart.", "Up to 9 eV, the mean ε₂, smoothed, has a peak of 16 at 5.3 eV.", "Light of 589 nm lies above the direct gap, so the index there is the real part of a complex one, which we haven't tested and which can change fast with the wavelength. The mean index rises by 0.2734 from 656 to 486 nm, for an Abbe number of 7.6, which doesn't count, since the crystal absorbs at or near those wavelengths.", "Sunlight (AM1.5G) offers 15.2 mA/cm² above the band gap of 1.97 eV, of which a film 500 nm thick on a mirror, with no reflection at its front, absorbs 8.0. With only the radiative loss of a perfect absorber with that gap, a film's efficiency would be 12.2%.", "Spin–orbit coupling, which is left out, narrows the least direct gap by 0.75 eV, and may move the onsets by as much. The absorption at 589 nm could then be much stronger. A solar cell's efficiency could be far from this one."]}, "run_times": {"this_property": ["HSE06 single point with band energies (12 atoms, 72 k-points, bands at 4 k-points): 39 s on 16 vCPUs (AMD EPYC).", "r²SCAN single point with independent-particle optics, 2 runs (12 atoms, 72 k-points): 19 s (1 k-point for the optics, 28 empty bands) and 8.0 min (61 empty bands) on 4 vCPUs (AMD EPYC).", "Together these used 44 vCPU-minutes."]}}